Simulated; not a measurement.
{"formula": "C10H8Br2CuI2N2", "space_group": "C2/c", "property": "magnetic ground state among collinear orders", "method": {"name": "r²SCAN+rVV10", "program": "dft", "known_error": "On insulators without a U in our tests, it told rightly whether a magnet has a net moment or is an antiferromagnet in 124 of 135, missed measured ordered moments by 0.4 μB on average, and gave an order to 9 of 22 that really have none. Its competing phases and elements may have used any of our builds. Put on one zero, their energies agreed within 0.13 meV per atom in nine of ten, but about one magnetic run in fifty ended in another state."}, "notes": ["The moments are spins alone, and a site's is that within a sphere whose radius is about 0.4 of its atom's shortest bond.", "The values with spin–orbit coupling rest on a further run, with no atom moved and the spins started along c. All the others leave it out.", "Without a U, the gap in r²SCAN+rVV10 of a compound with moments on an open d shell can be several times too narrow."], "caution": "Some of these results are doubtful; see the notes after them.", "structure": {"cell": {"a": 15.289, "b": 7.921, "c": 12.736, "beta": 109.16}, "sites": [["N", "8f", 0.1741, 0.0685, 0.0278], ["H", "8f", 0.0404, 0.3092, 0.5884], ["H", "8f", 0.052, 0.0428, 0.6928], ["H", "8f", 0.116, 0.3287, 0.4405], ["H", "8f", 0.2021, 0.0765, 0.4081], ["Cu", "4c", 0.25, 0.25, 0], ["C", "8f", 0.0784, 0.2037, 0.5706], ["C", "8f", 0.0842, 0.0543, 0.6292], ["C", "8f", 0.1201, 0.2145, 0.4889], ["C", "8f", 0.1328, 0.0797, 0.1049], ["C", "8f", 0.1675, 0.0756, 0.4701], ["I", "8f", 0.1409, 0.3109, 0.1896], ["Br", "8f", 0.1181, 0.354, 0.8499]], "relaxed_in": "r²SCAN+rVV10", "starting_structure": "a measured one from the Crystallography Open Database"}, "values": {"magnetic_order": "antiferromagnetic", "kind_of_order_is_decided_in_this_method": true, "net_moment_μB_per_formula_unit": 0.0, "site_moments_μB": {"N": [0.05, -0.05], "Cu": [0.52, -0.52], "Br": [0.09, -0.09]}, "with_spin_orbit": {"sizes_of_spin_moments_μB": {"Cu": 0.52}}, "without_it_on_the_same_k_points": {"sizes_of_spin_moments_μB": {"Cu": 0.52}}, "list_of_orders": [{"order": "the ground state's order (spins opposed in all of the Cu–Cu pairs at 7.50 Å and all at 8.24 Å)", "energy_meV_per_magnetic_atom": -13.0}, {"order": "spins opposed in half of the Cu–Cu pairs at 7.50 Å and all at 8.24 Å", "energy_meV_per_magnetic_atom": -12.7}, {"order": "spins opposed in none of the Cu–Cu pairs at 7.50 Å and all at 8.24 Å", "energy_meV_per_magnetic_atom": -12.4}, {"order": "spins opposed in half of the Cu–Cu pairs at 7.50 Å and half at 8.24 Å", "energy_meV_per_magnetic_atom": -6.7}, {"order": "parallel spins", "energy_meV_per_magnetic_atom": 0}]}, "ground_state": {"method": "r²SCAN+rVV10", "program": "dft", "energy_above_hull_meV_per_atom": 301}, "notes_on_the_results": {"notes": ["By their coarse meshes of k-points, the list's energies can be several meV off.", "Spins are opposed in all of the Cu–Cu pairs at 7.50 Å and in none at 7.92 Å. The spins form alternating (001) layers, 6.0 Å apart. With its spins parallel, the net moment is 1.00 μB per formula unit, which counts the spin outside the spheres too.", "This is the lowest state found from eight collinear starts. The list's distances and energies, per Cu, are from rougher runs with fewer k-points, on the structure relaxed from parallel spins. With the two compared states relaxed and with the full k-points, this state lies 14.1 meV per Cu below parallel spins. The list leaves out further states, from −0.8 up."]}}